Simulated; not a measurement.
{"formula": "CsKZrS3", "space_group": "C2/c", "property": "point defect", "of": {"defect": "Ba on Cs's site"}, "method": {"name": "HSE06 supercell at one k-point, with the atoms held where r²SCAN+rVV10 left them after a search in PBEsol, and corrected for its size", "program": "VASP 6.6.1, with our DFT code for the band gap and the permittivities, and pydefect 0.10.1 for the correction"}, "notes": ["Charges from +1 to −1 were calculated, in a supercell of 48 atoms whose images lie 11.3 Å apart. There, at one mean-value k-point, away from Γ, VASP relaxed ten defect structures with PBEsol, and then, with r²SCAN+rVV10, the best at each charge that the defect held. A relaxation stops, often at its first step in the second functional, once it is predicted to gain under 4 meV more in the first or 8 meV in the second, and that gain is counted. One that runs out of steps may have up to 50 meV left. The size correction (after Kumagai and Oba) uses a static permittivity of 7.5 to 14.9 by axis.", "Only the nearest neighbours are listed, so longer bonds may be left out.", "The remaining notes are on the crystal's structure and ground state.", "The gap in r²SCAN+rVV10 is typically 20 to 30% too narrow, by our tests."], "caution": "Some of these results are doubtful; see the notes after them.", "structure": {"cell": {"a": 7.427, "b": 14.812, "c": 6.937, "beta": 102.75}, "sites": [["Cs", "4e", 0, 0.2561, 0.25], ["K", "4e", 0, 0.5879, 0.25], ["Zr", "4e", 0, 0.9522, 0.25], ["S", "4e", 0, 0.792, 0.25], ["S", "8f", 0.2179, 0.0408, 0.5029]], "relaxed_in": "r²SCAN+rVV10", "starting_structure": "a calculated one from the Alexandria database"}, "values": {"host_band_gap_eV": 3.0, "stable_charges": [1, 0], "further_charges_may_be_stable": true, "transition_levels": [{"charges": "+1/0", "above_valence_band_eV": null, "below_conduction_band_eV": null}]}, "ground_state": {"method": "r²SCAN+rVV10", "program": "our DFT code", "energy_above_hull_meV_per_atom": 22, "magnetic_order": "none"}, "notes_on_the_results": {"notes": ["VASP then ran HSE06 on three of the defect's structures and on the perfect cell, with the atoms held. Those are the states that were stable in r²SCAN or might become so, and the hybrid hasn't tested any other charge. The valence-band top is the perfect cell's highest level, moved by r²SCAN's step from its k-point to the true top, and the gap of 3.0 eV is HSE06's by our DFT code.", "As the Fermi level rises through the gap, the defect's charge goes from +1 to 0. (+1/0) isn't settled: at a charge of 0, the study in r²SCAN, with self-interaction taken out, traps its electron, and the hybrid binds it less than that study does, and by under 0.6 eV if at all, on a structure from that study. It isn't known whether the defect can turn negative.", "Counting from the valence-band top, the study from r²SCAN+rVV10's energies, in the same gap, has (+1/0) at 2.25 eV. That study's energy at a charge of 0 isn't plain r²SCAN's, whose self-interaction tends to spread a carrier. The trapped electron's energy is taken from its orbital, as calculated in the same structure without that carrier.", "At a charge of +1, it has 6 S at 3.28 to 3.44 Å and 2 K at 4.34 Å, where Cs had 8 S at 3.54 to 3.85 Å and 2 K at 4.17 Å (of which 2 S are now 4.11 Å away), and lies 0.3 Å off the site.", "With self-interaction taken out, the study in r²SCAN traps an electron 0.75 eV from the conduction-band bottom, at a charge of 0. Methods can differ by half an eV or more on such a carrier, even on one structure.", "At a charge of −1 the extra electrons spread widely from each of the search's usual starting structures that settled in PBEsol, whose conduction band lies too low. A DX centre isn't ruled out.", "These further numbers aren't settled. A state at a charge of 0 isn't counted, since a carrier is bound less than in r²SCAN with its self-interaction taken out. If it is counted, then by HSE06's own states, at +1 and 0, (+1/0) lies 0.39 eV below the conduction-band bottom.", "No starting structure put a second electron into the first one's distortion, so a state with two may lie lower than any here, which would deepen its level or add one.", "HSE06 often makes so wide a gap too narrow, by a few tenths of an eV or, in the widest, by over 2 eV, so levels may lie further from one edge or both than is given, and one just inside the true gap may be missed."], "on_the_method": {"known_error": "Twenty donors' levels were 0.13 eV from measured ones on average, but the eight deeper than 0.1 eV were 0.3 off and the worst 1.2."}}, "run_times": {"this_property": ["Our DFT code, r²SCAN single point, 2 runs (12 atoms): 10 s (24 k-points) and 27 s (120 k-points) on 4 vCPUs (Intel Xeon).", "Our DFT code, r²SCAN single point with band energies (12 atoms, 24 k-points, bands at 82 k-points): 7 s on 16 vCPUs (AMD EPYC).", "Our DFT code, r²SCAN single point with band energies, 2 runs (12 atoms): 17 s (60 k-points, bands at 4 k-points) and 24 s (24 k-points, bands at 40 k-points) on 4 vCPUs (Intel Xeon).", "Our DFT code, HSE06 single point with band energies (12 atoms, 24 k-points, bands at 2 k-points): 57 s on 16 vCPUs (AMD EPYC).", "Our DFT code, r²SCAN DFPT Γ-point phonons, permittivity and Born charges with their ground state (12 atoms, 45 k-points, further k-points of its own for the field's response): 44 s on 16 vCPUs (AMD EPYC).", "pydefect, finite-size charge corrections, 19 runs: 2 to 3 s each on 4 vCPUs (AMD EPYC), summing to 41 s.", "Its runs, timed or not, include those on the perfect crystal, and the semilocal search for the defect's structures."]}}